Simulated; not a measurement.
{"material": "amorphous SiO₂/largely crystalline HfO₂ with an oxide layer of 75% Zr and 25% Sc", "family": "dipole layers between amorphous silica and largely crystalline hafnia", "design": {"dopant": "Zr", "codopant": "Sc", "share": 25}, "added_cations_1e14_per_cm2": {"Sc": 1.81, "Zr": 5.44}, "method": "Learned potentials made this structure. NEP89 quenched the two films, and PET-MAD relaxed them, and then, with every mass set to 25 u, melted the middle of the stack at 5000 K, held it at 3200 K for 4.5 ps, cooled it to 1400 K in 9 ps and then to 100 K, and relaxed it. r²SCAN at 500 eV (PAW, Γ point, dipole correction) then relaxed it for up to 12 steps, towards 0.12 eV/Å. Atoms tagged 0 stayed where the potentials put them, and those tagged 2 moved as one body. The undoped stacks' and crystalline oxides' values were calculated beforehand in the DFT code, with the same PAW files. A threshold shift is the vacuum step of a blank, which is the same stack with a layer of HfO₂, less this stack's.", "check_against_measurements": "This method missed its check: for six elements, differences between mean shifts were 0.32 V off, where 0.25 was allowed and predicting no change gives 0.44. That supports a large change's direction, and not its size. The other quantities are unchecked. Measured with Sc alone, in other stacks: −0.05 V for a whole film of its oxide, with fixed charge taken out (Adachi et al., ECS Transactions 11(4), 157, 2007). No measured shift was compared for Zr.", "limits": "There is no silicon channel, gate metal or fixed charge, and the layer was put at the interface by hand. The potentials have no explicit long-range electrostatics. PET-MAD's energies favour large dipoles more than r²SCAN's do, so it probably exaggerates differences between layers. The slab's free faces can set its gap. The melt's height is fixed by an assumed volume for each oxide, which the added thickness mostly repeats.", "note": "This is one small glass. Its step scatters from glass to glass by 0.6 to 1.2 V, depending on the layer, so only the mean of many is a prediction. A state's shares are as the DFT code divides it among the atoms, and another division would give other shares.", "zero_of_the_shifts": "The blank only adds HfO₂ to HfO₂, which should shift nothing, yet its vacuum step lies 0.26 ± 0.05 V from that of the stack with no layer, for an unknown cause. So the zero of these shifts is unsure by about that much, and those from the blank were mostly more negative than the measured ones. This layer's mean shift is negative from the blank and positive from the stack with no layer, so the calculation doesn't show which way it moves a threshold.", "threshold_shift_of_all_cells_V": {"mean": -0.095, "standard_error": 0.066, "cells": 127, "mean_from_the_stack_with_no_layer": 0.167}, "r2SCAN": {"vacuum_step_hafnia_less_silica_eV": -0.558, "slab_gap_eV": 3.987, "highest_filled_state_shares": {"Si": 0.0, "O": 0.95, "Hf": 0.05, "Zr": 0.0, "Sc": 0.0}, "lowest_empty_state_shares": {"Si": 0.01, "O": 0.36, "Hf": 0.16, "Zr": 0.44, "Sc": 0.03}, "threshold_shift_V": -1.584, "largest_force_left_eV_per_angstrom": 0.099, "dopants": {"Sc": {"effective_coordination_number": 4.59, "oxygen_bond_angstrom": 2.04, "share_of_its_oxygens_on_Si": 0.22, "share_of_its_oxygens_on_Hf": 0.78}, "Zr": {"effective_coordination_number": 4.6, "oxygen_bond_angstrom": 2.044, "share_of_its_oxygens_on_Si": 0.2, "share_of_its_oxygens_on_Hf": 0.6}}, "Si_O_Si_bridges": 45, "oxygens_on_one_Si": 6, "O_O_bonds": 0}, "structure_from_the_learned_potentials": {"cell_angstrom": [10.5, 10.5, 29.0], "elements": "Si Si O O O Si O Si Si O O Si O O Si O O O O O O Si O O Si Si Si Si O O O Si O O O O Si O Si O O O O O Si O O O Si O O Si O Si O O Si O O O Si O Si O O O O O Si O Si O Hf O Hf O O O O O O O O O Hf Hf Hf Hf O O O O O O O Hf Hf Hf O O O O O Hf Hf O O O O Hf O Hf O O O Hf O Hf Hf O Hf O O Hf O O O O Hf Hf Hf O Hf O O O O O Hf O Hf O O O O Zr O O Zr Zr O O Zr O O O Sc Zr O O O O O O Sc O Zr", "tags": "11010011101110000100101101000010011000100000001101111100010111110011101111111111112121212122211211222122222122221212212212121221212111212111122211111111111111111111111", "positions_angstrom": [[8.193, 5.801, 13.015], [5.754, 7.54, 9.493], [6.332, 1.3, 5.165], [3.453, 4.61, 11.699], [5.314, 8.679, 8.373], [4.929, 1.329, 6.019], [4.407, 2.064, 11.722], [7.619, 4.136, 10.54], [1.098, 10.456, 12.301], [9.841, 3.925, 6.892], [5.999, 3.931, 10.87], [7.354, 0.045, 12.887], [1.063, 3.619, 11.364], [1.359, 10.039, 5.412], [8.41, 9.022, 7.359], [3.289, 8.158, 5.592], [5.456, 6.79, 6.388], [7.943, 5.53, 11.377], [3.045, 9.826, 7.605], [9.927, 9.384, 6.93], [4.488, 6.629, 9.977], [8.284, 3.799, 7.354], [2.536, 1.838, 9.962], [0.933, 0.228, 13.91], [10.483, 0.13, 6.057], [10.498, 7.4, 11.978], [7.74, 1.018, 5.94], [6.879, 6.454, 7.083], [4.402, 2.863, 6.099], [0.426, 1.409, 6.927], [0.471, 0.985, 11.176], [3.821, 6.833, 6.371], [3.861, 0.31, 5.329], [7.612, 1.625, 13.332], [8.319, 4.275, 13.588], [8.003, 7.577, 6.754], [0.567, 2.962, 7.318], [3.082, 6.84, 7.85], [1.037, 2.339, 10.353], [7.867, 2.301, 6.926], [8.279, 9.181, 8.951], [9.19, 0.723, 5.186], [6.716, 6.516, 8.702], [3.444, 5.372, 5.745], [4.472, 10.071, 8.378], [1.948, 3.514, 6.744], [5.752, 10.421, 12.711], [4.342, 10.475, 9.938], [2.856, 9.693, 5.975], [5.763, 8.113, 16.269], [8.492, 2.985, 11.304], [3.458, 5.812, 8.998], [6.651, 8.146, 10.688], [8.674, 2.825, 12.931], [8.104, 3.951, 8.946], [0.556, 2.949, 8.937], [3.469, 4.04, 6.694], [1.211, 6.312, 11.818], [7.447, 10.14, 6.721], [7.878, 9.666, 14.114], [4.776, 3.655, 11.93], [2.754, 0.15, 12.057], [1.936, 4.983, 11.22], [3.815, 8.74, 14.154], [3.98, 4.497, 8.199], [5.157, 0.792, 7.553], [2.078, 5.387, 9.675], [8.144, 10.091, 11.513], [3.559, 1.01, 10.867], [7.414, 4.981, 6.658], [8.149, 8.804, 10.517], [9.423, 7.813, 10.824], [7.844, 6.61, 19.681], [5.037, 3.746, 13.509], [7.746, 1.394, 19.748], [2.738, 9.555, 16.406], [9.696, 0.361, 19.229], [1.335, 5.687, 17.854], [7.289, 4.954, 18.651], [8.967, 2.222, 15.754], [9.43, 8.002, 20.093], [4.49, 4.9, 18.919], [2.436, 9.663, 23.826], [9.566, 8.383, 16.03], [2.433, 2.979, 22.301], [9.232, 4.046, 18.152], [5.933, 8.228, 22.306], [9.26, 9.266, 18.083], [4.184, 6.824, 21.82], [5.908, 7.595, 19.849], [9.435, 9.659, 23.831], [7.683, 9.346, 22.014], [2.433, 1.602, 23.773], [9.628, 5.496, 19.548], [3.721, 2.996, 17.425], [4.186, 0.313, 23.398], [2.488, 9.234, 18.461], [7.154, 1.485, 16.218], [2.434, 6.853, 23.776], [0.684, 9.346, 22.01], [0.687, 6.825, 21.819], [0.256, 0.301, 16.492], [0.684, 4.096, 22.008], [5.934, 2.979, 22.301], [7.685, 0.312, 23.399], [2.432, 4.411, 23.827], [7.682, 6.826, 21.82], [2.268, 2.868, 20.198], [4.183, 1.575, 21.817], [7.684, 5.562, 23.399], [0.686, 1.574, 21.815], [9.434, 2.978, 22.3], [6.182, 2.724, 20.132], [5.935, 4.407, 23.83], [7.662, 10.103, 16.934], [4.184, 5.563, 23.401], [7.685, 1.574, 21.816], [6.15, 9.011, 18.135], [0.685, 5.562, 23.398], [9.434, 6.849, 23.773], [0.701, 1.717, 19.616], [4.184, 4.097, 22.013], [1.64, 7.339, 15.352], [9.434, 8.228, 22.305], [2.435, 8.141, 20.181], [4.187, 9.349, 22.009], [9.434, 1.598, 23.769], [7.868, 2.512, 17.995], [2.435, 8.229, 22.304], [3.919, 0.992, 17.092], [0.685, 0.313, 23.397], [5.763, 1.424, 17.861], [4.006, 6.61, 19.733], [0.653, 8.365, 18.174], [5.933, 9.657, 23.835], [5.97, 3.329, 16.136], [9.435, 4.409, 23.828], [9.372, 2.753, 20.155], [5.812, 3.503, 18.3], [1.473, 3.768, 15.349], [0.706, 6.769, 19.626], [5.935, 1.597, 23.768], [7.685, 4.097, 22.011], [5.931, 6.848, 23.776], [9.638, 6.663, 13.151], [0.321, 2.015, 15.222], [3.643, 7.501, 17.936], [7.235, 6.686, 13.934], [4.234, 0.1, 13.941], [0.776, 9.234, 15.446], [5.402, 0.47, 15.548], [7.295, 9.992, 19.436], [0.846, 5.559, 15.968], [10.15, 2.419, 13.381], [3.243, 1.676, 15.127], [3.68, 5.569, 15.633], [7.63, 8.136, 15.283], [4.127, 3.667, 15.299], [9.509, 5.105, 16.51], [7.863, 7.714, 18.019], [4.412, 9.93, 18.432], [2.298, 5.596, 20.117], [0.705, 8.863, 12.284], [0.551, 3.07, 18.113], [2.454, 4.103, 18.7], [2.165, 0.701, 18.538], [3.806, 7.577, 15.808]]}, "structure_after_r2SCAN": {"cell_angstrom": [10.5, 10.5, 29.0], "elements": "Si Si O O O Si O Si Si O O Si O O Si O O O O O O Si O O Si Si Si Si O O O Si O O O O Si O Si O O O O O Si O O O Si O O Si O Si O O Si O O O Si O Si O O O O O Si O Si O Hf O Hf O O O O O O O O O Hf Hf Hf Hf O O O O O O O Hf Hf Hf O O O O O Hf Hf O O O O Hf O Hf O O O Hf O Hf Hf O Hf O O Hf O O O O Hf Hf Hf O Hf O O O O O Hf O Hf O O O O Zr O O Zr Zr O O Zr O O O Sc Zr O O O O O O Sc O Zr", "tags": "11010011101110000100101101000010011000100000001101111100010111110011101111111111112121212122211211222122222122221212212212121221212111212111122211111111111111111111111", "positions_angstrom": [[8.235, 5.693, 12.993], [5.754, 7.541, 9.495], [6.332, 1.3, 5.165], [3.466, 4.692, 11.619], [5.314, 8.679, 8.373], [4.929, 1.329, 6.019], [4.373, 2.172, 11.57], [7.64, 4.082, 10.529], [1.161, 10.455, 12.237], [9.841, 3.925, 6.892], [6.008, 3.993, 10.747], [7.305, 0.017, 12.807], [1.136, 3.578, 11.325], [1.359, 10.039, 5.412], [8.41, 9.022, 7.359], [3.289, 8.158, 5.592], [5.456, 6.79, 6.388], [8.051, 5.447, 11.353], [3.045, 9.826, 7.605], [9.927, 9.384, 6.93], [4.483, 6.637, 9.968], [8.284, 3.799, 7.354], [2.535, 1.757, 9.855], [1.1, 0.283, 13.825], [10.483, 0.13, 6.057], [10.485, 7.396, 11.994], [7.74, 1.018, 5.94], [6.879, 6.454, 7.083], [4.402, 2.863, 6.099], [0.426, 1.409, 6.927], [0.494, 0.933, 11.102], [3.821, 6.833, 6.371], [3.861, 0.31, 5.329], [7.729, 1.521, 13.468], [8.397, 4.18, 13.565], [8.003, 7.577, 6.754], [0.567, 2.962, 7.318], [3.082, 6.84, 7.85], [1.074, 2.3, 10.31], [7.867, 2.301, 6.926], [8.279, 9.181, 8.951], [9.19, 0.723, 5.186], [6.716, 6.516, 8.702], [3.444, 5.372, 5.745], [4.472, 10.071, 8.378], [1.948, 3.514, 6.744], [5.712, 10.624, 12.605], [4.402, 10.472, 9.93], [2.856, 9.693, 5.975], [5.89, 8.099, 16.086], [8.415, 2.866, 11.314], [3.455, 5.814, 8.997], [6.654, 8.143, 10.695], [8.759, 2.738, 12.923], [8.104, 3.951, 8.946], [0.556, 2.949, 8.937], [3.469, 4.04, 6.694], [1.185, 6.302, 11.779], [7.447, 10.14, 6.721], [7.756, 9.42, 13.844], [4.789, 3.728, 11.801], [2.803, 0.13, 11.974], [1.929, 4.987, 11.17], [4.063, 8.565, 13.82], [3.98, 4.497, 8.199], [5.157, 0.792, 7.553], [2.045, 5.403, 9.626], [8.1, 10.202, 11.4], [3.593, 1.022, 10.81], [7.414, 4.981, 6.658], [8.131, 8.839, 10.517], [9.41, 7.877, 10.873], [8.01, 6.784, 19.276], [5.127, 3.821, 13.35], [7.945, 1.523, 19.394], [2.962, 9.595, 15.985], [9.901, 0.481, 18.945], [1.413, 5.677, 17.545], [7.474, 5.12, 18.228], [9.189, 2.265, 15.61], [9.625, 8.122, 19.713], [4.721, 5.067, 18.593], [2.625, 9.802, 23.45], [9.702, 8.354, 15.644], [2.623, 3.118, 21.925], [9.428, 4.159, 17.79], [6.122, 8.367, 21.931], [9.478, 9.441, 17.732], [4.373, 6.964, 21.445], [6.098, 7.762, 19.47], [9.624, 9.798, 23.455], [7.872, 9.486, 21.638], [2.622, 1.742, 23.397], [9.774, 5.622, 19.178], [3.947, 3.064, 17.219], [4.375, 0.453, 23.022], [2.599, 9.286, 18.063], [7.312, 1.601, 15.893], [2.623, 6.993, 23.4], [0.873, 9.486, 21.635], [0.876, 6.965, 21.444], [0.339, 0.186, 16.341], [0.873, 4.236, 21.632], [6.123, 3.119, 21.925], [7.874, 0.452, 23.023], [2.621, 4.551, 23.452], [7.872, 6.966, 21.444], [2.428, 3.009, 19.814], [4.372, 1.715, 21.441], [7.874, 5.702, 23.024], [0.876, 1.714, 21.439], [9.623, 3.118, 21.925], [6.371, 2.875, 19.789], [6.124, 4.547, 23.454], [7.908, 10.253, 16.576], [4.373, 5.702, 23.026], [7.874, 1.714, 21.44], [6.378, 9.302, 17.753], [0.874, 5.702, 23.023], [9.624, 6.989, 23.398], [0.894, 1.836, 19.232], [4.374, 4.236, 21.637], [1.81, 7.329, 14.999], [9.623, 8.368, 21.929], [2.591, 8.294, 19.813], [4.376, 9.488, 21.634], [9.623, 1.738, 23.394], [8.005, 2.676, 17.666], [2.624, 8.369, 21.928], [4.124, 1.06, 16.932], [0.874, 0.453, 23.021], [6.013, 1.401, 17.652], [4.216, 6.788, 19.369], [0.808, 8.378, 17.749], [6.123, 9.796, 23.459], [6.066, 3.301, 15.843], [9.624, 4.549, 23.452], [9.58, 2.902, 19.754], [6.024, 3.64, 17.987], [1.742, 3.756, 14.997], [0.875, 6.851, 19.269], [6.124, 1.736, 23.392], [7.874, 4.236, 21.635], [6.12, 6.988, 23.4], [9.643, 6.617, 13.15], [0.526, 2.009, 15.154], [3.621, 7.518, 17.58], [7.204, 6.512, 13.874], [4.253, -0.027, 13.929], [0.895, 9.149, 15.175], [5.534, 0.381, 15.427], [7.578, 10.098, 19.114], [1.07, 5.552, 15.623], [10.264, 2.359, 13.283], [3.352, 1.658, 15.013], [3.701, 5.532, 15.502], [7.741, 7.968, 15.14], [4.138, 3.655, 15.078], [9.708, 5.142, 16.097], [8.038, 7.887, 17.61], [4.538, 9.914, 18.164], [2.514, 5.746, 19.769], [0.72, 8.854, 12.362], [0.704, 3.042, 17.609], [2.712, 4.275, 18.38], [2.367, 0.776, 18.197], [3.997, 7.528, 15.522]]}, "run_times": ["melt and quench of 2 cells with the learned potential PET-MAD, 64 runs (167 atoms): 2,352 to 5,204 s each on 4 vCPUs (AMD EPYC, Intel Xeon).", "r²SCAN relaxation, 128 runs (167 atoms): 99 to 1,208 s each on 16 vCPUs (AMD EPYC, Intel Xeon).", "HSE06 single point, 4 runs (167 atoms): 460 to 646 s each on 16 vCPUs (AMD EPYC)."]}